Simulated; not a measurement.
{"formula": "AgBS2", "space_group": "R3c", "property": "point defect", "of": {"defect": "Si on B's site"}, "method": {"name": "DD-RSH-CAM supercell at one k-point, with the atoms held where r²SCAN left them after a search in PBEsol, and corrected for its size", "program": "VASP 6.6.1, with our DFT code for the band gap and the permittivities, and pydefect 0.10.1 for the correction", "known_error": "Seventeen donors' levels were 0.19 eV from measured ones on average, but the six deeper than 0.1 eV were 0.4 off and the worst 1.7."}, "notes": ["Charges from +1 to −1 were calculated, in a supercell of 48 atoms whose images lie 10.2 Å apart. There, at one mean-value k-point, away from Γ, VASP relaxed eleven defect structures with PBEsol, and then, with r²SCAN, the best at each charge that the defect held. A relaxation stops, often at its first step in the second functional, once it is predicted to gain under 4 meV more in the first or 8 meV in the second, and that gain is counted. One that runs out of steps may have up to 50 meV left. The size correction (after Kumagai and Oba) uses a static permittivity of 5.0 to 7.4 by axis.", "Only the nearest neighbours are listed, so longer bonds may be left out.", "The remaining notes are on the crystal's structure and ground state.", "r²SCAN puts Cu's and Ag's filled d levels too high, so such a compound's gap is typically 0.6 to 1.1 eV too narrow, and can close."], "caution": "The crystal's structure or ground state is in some doubt; see the notes after the results.", "structure": {"cell": {"a": 15.517, "c": 7.322}, "sites": [["Ag", "18b", 0.0131, 0.4686, 0], ["B", "18b", 0.021, 0.1208, 0.6265], ["S", "18b", 0.0429, 0.2461, 0.6417], ["S", "18b", 0.131, 0.0229, 0.1217]], "relaxed_in": "r²SCAN", "starting_structure": "a guess, made by putting other elements into another crystal's structure, and relaxing or resizing it with learned potentials"}, "values": {"host_band_gap_eV": 3.86, "stable_charges": [1, -1], "transition_levels": [{"charges": "+1/-1", "above_valence_band_eV": 1.63, "below_conduction_band_eV": 2.23}]}, "ground_state": {"method": "r²SCAN", "program": "our DFT code", "energy_above_hull_meV_per_atom": 0, "magnetic_order": "none"}, "notes_on_the_results": {"notes": ["VASP then ran DD-RSH-CAM on three of the defect's structures and on the perfect cell, with the atoms held. Those are the states that were stable in r²SCAN or might become so, and the hybrid hasn't tested any other charge. The valence-band top is the perfect cell's highest level, moved by r²SCAN's step from its k-point to the true top, and the gap of 3.9 eV is DD-RSH-CAM's by our DFT code. DD-RSH-CAM's share of exact exchange falls from 100% at short range to 20% at long range, which is the inverse of the crystal's electronic permittivity, and is half way between at 0.4 Å.", "As the Fermi level rises through the gap, the defect's charge goes from +1 to −1. (+1/−1) lies 1.63 eV above the valence-band top and 2.23 eV below the conduction-band bottom. It takes more than one electron at once (negative U), and there the charge 0 lies 0.53 eV higher.", "Counting from the valence-band top, the study from r²SCAN's energies, in HSE06's gap of 3.0 eV, has (+1/−1) at 1.10 eV. That puts (+1/−1) 1.94 eV below HSE06's conduction-band bottom.", "At a charge of +1, it has 4 S at 2.06 to 2.38 Å, where B had 3 S at 1.81 Å, and lies 0.6 Å off the site. At a charge of −1, it has 1 B at 2.06 Å and 3 S at 2.12 to 2.18 Å, where B had 3 S at 1.81 Å, and lies 1.1 Å off the site, and one B atom has moved 0.8 Å towards the defect's site.", "The remaining notes are on the crystal's structure and ground state.", "Only estimates put some other structures of this formula higher, so one may still be lower. They rest partly on stored DFT results in our DFT code's r²SCAN+rVV10, shifted by a fit to the scale of our DFT code's r²SCAN, and partly on a structure that a learned potential relaxed, and DFT didn't."]}, "run_times": {"this_property": ["Our DFT code, r²SCAN DFPT permittivity and Born charges with their ground state (24 atoms, 32 k-points, further k-points of its own for the field's response): 28 s on 16 vCPUs (AMD EPYC).", "Our DFT code, RPA@r²SCAN dielectric matrix at one q-point with its ground state (24 atoms, 2 k-points, 2,123 empty bands, 100 eV screening cutoff): 2.3 min on 16 vCPUs (Intel Xeon).", "Our DFT code, DD-RSH-CAM single point (24 atoms, 28 k-points): 3.1 min on 16 vCPUs (Intel Xeon).", "Our DFT code, DD-RSH-CAM's screened stand-in single point with band energies (24 atoms, 28 k-points, bands at 2 k-points): 3.6 min on 16 vCPUs (Intel Xeon).", "Our DFT code, r²SCAN single point (24 atoms, 28 k-points): 29 s on 4 vCPUs (Intel Xeon).", "Our DFT code, HSE06 single point with band energies (24 atoms, 28 k-points, bands at 2 k-points): 3.8 min on 16 vCPUs (AMD EPYC).", "Our DFT code, r²SCAN single point with band energies (24 atoms, 54 k-points, bands at 4 k-points): 52 s on 4 vCPUs (Intel Xeon).", "Our DFT code, r²SCAN DFPT Γ-point phonons, permittivity and Born charges with their ground state (24 atoms, 32 k-points, further k-points of its own for the field's response): 95 s on 16 vCPUs (AMD EPYC).", "pydefect, finite-size charge corrections, 14 runs: 2 to 3 s each on 4 vCPUs, summing to 30 s.", "Its runs, timed or not, include those on the perfect crystal, and the semilocal search for the defect's structures."]}}